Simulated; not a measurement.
{"formula": "LaCuAl", "space_group": "P-62m", "property": "plasma frequency and Fermi velocity", "method": {"name": "r²SCAN", "program": "The DFT code and BoltzTraP2 26.3.1", "known_error": "In our tests on 28 metals, its plasma frequencies missed the measured ones by 13% in the median and were mostly too high, most of all in the magnets Fe and FeSn, at 1.7 and 2.6 times the measured."}, "notes": ["BoltzTraP2 interpolated the bands from 252 irreducible k-points. The sums over the Fermi surface are at 300 K, without spin–orbit coupling. The plasma frequency is Drude's, unscreened. All electrons are taken to have one mean free path λ, which isn't calculated. Correlations that make electrons heavier are left out."], "values": {"plasma_frequency_eV": 2.36, "rms_fermi_velocity_1e5_m_per_s": 2.88, "resistivity_times_mean_free_path_1e-16_ohm_m2": 28.8, "lowest_plasma_frequency_eV": 1.92, "highest_plasma_frequency_eV": 3.05, "resistivity_times_mean_free_path_along_best_axis_1e-16_ohm_m2": 16.4, "resistivity_times_mean_free_path_along_worst_axis_1e-16_ohm_m2": 46.0}, "structure": {"cell": {"a": 7.291, "c": 4.178}, "sites": [["La", "3f", 0.423, 0, 0], ["Cu", "1a", 0, 0, 0], ["Cu", "2d", "1/3", "2/3", 0.5], ["Al", "3g", 0.7777, 0, 0.5]], "relaxed_in": "r²SCAN", "starting_structure": "a calculated one from the Alexandria database"}, "ground_state": {"method": "r²SCAN", "program": "dft", "energy_above_hull_meV_per_atom": 0, "magnetic_order": "none"}, "notes_on_the_results": {"notes": ["The plasma frequency is 1.92 eV in the ab plane and 3.05 along c, with a root mean square of 2.36. On their own k-mesh, these sums have 0.55 states per eV and atom at the Fermi level.", "The resistivity times λ is 46.0 × 10⁻¹⁶ Ω m² in the ab plane and 16.4 along c, with a harmonic mean of 28.8."]}, "run_times": {"this_property": ["r²SCAN single point with band energies (9 atoms, 360 k-points, bands at 48 k-points): 33 s on 4 vCPUs (AMD EPYC).", "r²SCAN single point with band energies, 4 runs (9 atoms, 360 k-points): from 14 s (bands at 108 k-points) to 29 s (bands at 320 k-points) on 16 vCPUs (AMD EPYC), summing to 88 s.", "BoltzTraP2, band interpolation and Boltzmann transport, 3 runs (9 atoms): from 2 s (6 bands, 48 irreducible k-points) to 3 s (6 bands, 252 irreducible k-points) on 4 vCPUs (Intel Xeon), summing to 8 s.", "Together these used 26 vCPU-minutes."]}}